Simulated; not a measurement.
{"formula": "C5H14N2O7Se2V", "space_group": "P2_1", "property": "effective masses", "method": {"name": "r²SCAN+rVV10 without spin–orbit coupling or phonons, as the bare bands' conductivity masses, averaged over each edge's carriers at 300 K", "program": "The DFT code and BoltzTraP2 26.3.1"}, "notes": ["The layers lie in the bc plane.", "A carrier's mass is the harmonic mean over directions.", "The distance to the next band is the least at one k-point, among the states within 0.1 eV of the edge.", "A density-of-states mass is that of one band with both spins which would hold as many carriers.", "The moments are held in their order, which a real crystal may have lost at 300 K. Another order, even of nearly the same energy, can halve or double a heavy mass.", "Values are capped at 50 mₑ. A heavier mass is only rough, and the interpolation's noise can make it far too light.", "Coordinates of k are in the reciprocal axes of the conventional cell.", "The remaining notes are on the crystal's structure and ground state.", "Without a U, the gap in r²SCAN+rVV10 of a compound with moments on an open d shell can be several times too narrow.", "r²SCAN+rVV10 can choose the wrong magnetic order, or give one to a crystal that really has none."], "caution": "Some of these results are doubtful; see the notes after them.", "structure": {"cell": {"a": 7.861, "b": 8.545, "c": 8.705, "beta": 90.24}, "sites": [["N", "2a", 0.0933, 0, 0.1793], ["N", "2a", 0.1093, 0.7464, 0.6985], ["H", "2a", 0.0572, 0.4986, 0.3809], ["H", "2a", 0.1018, 0.4732, 0.1863], ["H", "2a", 0.1156, 0.2081, 0.4244], ["H", "2a", 0.123, 0.5596, 0.9505], ["H", "2a", 0.1295, 0.9416, 0.2814], ["H", "2a", 0.1372, 0.3791, 0.8457], ["H", "2a", 0.1403, 0.2143, 0.0726], ["H", "2a", 0.1537, 0.5244, 0.602], ["H", "2a", 0.1548, 0.8057, 0.7962], ["H", "2a", 0.1543, 0.9365, 0.0899], ["H", "2a", 0.16, 0.8011, 0.5997], ["H", "2a", 0.2658, 0.4412, 0.3232], ["H", "2a", 0.2988, 0.1541, 0.205], ["H", "2a", 0.3136, 0.5923, 0.7298], ["V", "2a", 0.3978, 0.1477, 0.7498], ["C", "2a", 0.08, 0.2568, 0.3122], ["C", "2a", 0.0938, 0.5, 0.8426], ["C", "2a", 0.1302, 0.4276, 0.3007], ["C", "2a", 0.1619, 0.1611, 0.1854], ["C", "2a", 0.1768, 0.5846, 0.7107], ["O", "2a", 0.1945, 0.1587, 0.7593], ["O", "2a", 0.2223, 0.8725, 0.4364], ["O", "2a", 0.2476, 0.828, 0.9686], ["O", "2a", 0.4429, 0.9435, 0.6515], ["O", "2a", 0.4822, 0.0472, 0.9378], ["O", "2a", 0.4713, 0.2412, 0.5548], ["O", "2a", 0.4856, 0.3419, 0.8452], ["Se", "2a", 0.4296, 0.921, 0.4546], ["Se", "2a", 0.4604, 0.8473, 0.9623]], "relaxed_in": "r²SCAN+rVV10", "starting_structure": "a measured one from the Crystallography Open Database"}, "values": {"electron_mass_mₑ": 41, "electron_masses_by_direction_mₑ": {"along b": 22, "at 8° from the normal to the ab plane": 44, "at 8° from a": "over 50"}, "electron_mass_within_layers_mₑ": 30, "electron_density_of_states_mass_mₑ": 12, "effective_density_of_conduction_states_at_300_K_per_cm3": 1.1e+21, "conduction_bottom_at": "near k = (0.5, 0.33, 0)", "distance_to_the_next_conduction_band_of_its_spin_eV": 0.0, "distance_to_the_conduction_bottom_of_the_other_spin_eV": 0.12, "hole_mass_mₑ": 2.7, "hole_masses_by_direction_mₑ": {"along b": 1.8, "along c": 1.8, "along a": "over 50"}, "hole_mass_within_layers_mₑ": 1.8, "hole_density_of_states_mass_mₑ": 2.6, "effective_density_of_valence_states_at_300_K_per_cm3": 1e+20, "valence_top_at": "Γ", "distance_to_the_next_valence_band_of_its_spin_eV": 0.19, "distance_to_the_valence_top_of_the_other_spin_eV": 2.01}, "ground_state": {"method": "r²SCAN+rVV10", "program": "dft", "energy_above_hull_meV_per_atom": 220, "magnetic_order": "ferromagnetic", "kind_of_order_is_decided_in_this_method": false}, "notes_on_the_results": {"notes": ["Electrons, whose edge lies at a point near k = (0.5, 0.33, 0): 22.4 mₑ along b, 44.3 at 8° from the normal to the ab plane and 150 at 8° from a, with a harmonic mean of 40.6. Within the layers the mass runs from 22.4 mₑ along b to 44.9 along c, with a harmonic mean of 29.9. Their density-of-states mass, that of one band with both spins which would hold as many carriers as all their valleys do, is 12.3 mₑ. At the edge's own wavevector, the next band of its spin lies 0.03 eV higher. Among the states within 0.1 eV of the edge, that vertical distance falls to zero. The other spin's edge lies about 0.12 eV higher.", "Holes, whose edge lies at Γ: 1.80 mₑ along b, 1.81 along c and 1100 along a, with a harmonic mean of 2.71. Within the layers the mass runs from 1.80 mₑ along b to 1.81 along c, with a harmonic mean of 1.81. Their density-of-states mass, that of one band with both spins which would hold as many carriers as all their valleys do, is 2.59 mₑ. At the edge's own wavevector, the next band of its spin lies 0.35 eV lower. Among the states within 0.1 eV of the edge, that vertical distance falls to about 0.19 eV. The other spin's edge lies about 2.01 eV lower.", "HSE06 puts the conduction bottom at zone-boundary point k = (0.5, 0.5, 0), so the electrons' masses may differ from these.", "The gap of these bands, 2.16 eV, is well under HSE06's, 4.03, but HSE06 can overstate the gaps of such compounds, so either may be the nearer.", "The remaining notes are on the crystal's structure and ground state.", "The magnetic order is undecided, since the lowest states are too close to rank with confidence."], "on_the_method": {"known_error": "We have no test on magnets or on bands as narrow as its electrons', whose masses depend strongly on the functional, and whose real carriers often hop as small polarons."}}, "run_times": {"this_property": ["r²SCAN+rVV10 single point with band energies, 6 runs (62 atoms, 72 k-points, spin-polarised): from 61 s (bands at 1 k-point) to 9.1 min (bands at 320 k-points) on 16 vCPUs (AMD EPYC), summing to 28 min.", "BoltzTraP2, band interpolation and Boltzmann transport (62 atoms, 8 bands, 481 irreducible k-points): 4 s on 4 vCPUs (Intel Xeon).", "Together these used 7.4 vCPU-hours."]}}